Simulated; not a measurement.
{"series": "Responses to fields and strains: Wurtzites with 8 La on cation sites, in a cell of 48 formula units, as a film at -2% strain", "what_changes": "the host", "about": "These values are gathered from the members' own records, and the series may have further members that aren't given here. A pair of members is compared in the methods that have both. The methods disagree on it if two put it in opposite orders, each by more than any stated margin, and it's otherwise too close to tell if one is within that margin. Signs are counted likewise. A percentage is null where the mean size is within the margin. Agreement between methods doesn't show that they're right.", "quantities": [{"quantity": "the wurtzite phase's static permittivity along c", "methods_and_checks": [{"for": ["AlN", "Al0.75Sc0.25N", "Al0.67Sc0.33N"], "about": "DFT, for one domain at 0 K, from structures that the learned potential PET-MAD proposed. Each functional has its own relaxations. Against measurements, the static permittivity of stress-free cells in r²SCAN+rVV10 had errors of −35 to +15% (9 values) in AlN and its alloys."}, {"for": ["GaN"], "about": "DFT, for one domain at 0 K, from structures that the learned potential PET-MAD proposed. Each functional has its own relaxations. Against measurements, the static permittivity of stress-free cells in r²SCAN+rVV10 had errors of +0 to +1% (2 values) in GaN."}], "members": [{"member": "AlN", "r²SCAN+rVV10": 12.98, "r²SCAN": 13.07, "PBEsol": 13.84, "LDA": 13.57}, {"member": "GaN", "r²SCAN+rVV10": 14.15, "r²SCAN": 14.32, "PBEsol": 15.02, "LDA": 14.55}, {"member": "Al0.75Sc0.25N", "r²SCAN+rVV10": 15.38, "r²SCAN": 15.54, "PBEsol": 16.26, "LDA": 16.0}, {"member": "Al0.67Sc0.33N", "r²SCAN+rVV10": 16.08, "r²SCAN": 16.12, "PBEsol": 17.5, "LDA": 16.81}], "agreement": {"margin": 0.05, "all methods": {"on_each_member's_sign": {"agree": 4, "disagree": 0}, "on_each_pair's_order": {"agree": 6, "disagree": 0}}, "r²SCAN against r²SCAN+rVV10": {"on_each_member's_sign": {"agree": 4, "disagree": 0}, "on_each_pair's_order": {"agree": 6, "disagree": 0}, "mean_difference": 0.115, "mean_absolute_difference_as_percent_of_the_mean_size": 0.8, "mean_absolute_difference_in_changes_between_members_as_percent_of_their_mean_size": 4.4}, "PBEsol against r²SCAN+rVV10": {"on_each_member's_sign": {"agree": 4, "disagree": 0}, "on_each_pair's_order": {"agree": 6, "disagree": 0}, "mean_difference": 1.01, "mean_absolute_difference_as_percent_of_the_mean_size": 6.9, "mean_absolute_difference_in_changes_between_members_as_percent_of_their_mean_size": 16.0}, "LDA against r²SCAN+rVV10": {"on_each_member's_sign": {"agree": 4, "disagree": 0}, "on_each_pair's_order": {"agree": 6, "disagree": 0}, "mean_difference": 0.585, "mean_absolute_difference_as_percent_of_the_mean_size": 4.0, "mean_absolute_difference_in_changes_between_members_as_percent_of_their_mean_size": 9.7}}}, {"quantity": "the wurtzite phase's e33, in C/m²", "methods_and_checks": [{"for": ["AlN", "Al0.75Sc0.25N", "Al0.67Sc0.33N"], "about": "DFT, for one domain at 0 K, from structures that the learned potential PET-MAD proposed. Each functional has its own relaxations. Against measurements, the constants e of stress-free cells in r²SCAN+rVV10 had errors of −13 to +24% (14 values) in AlN and its alloys."}, {"for": ["GaN"], "about": "DFT, for one domain at 0 K, from structures that the learned potential PET-MAD proposed. Each functional has its own relaxations. This quantity wasn't checked against measurements in GaN."}], "members": [{"member": "AlN", "r²SCAN+rVV10": 0.88, "r²SCAN": 0.82, "PBEsol": 1.02, "LDA": 1.08}, {"member": "GaN", "r²SCAN+rVV10": 0.64, "r²SCAN": 0.56, "PBEsol": 0.66, "LDA": 0.75}, {"member": "Al0.75Sc0.25N", "r²SCAN+rVV10": 1.44, "r²SCAN": 1.41, "PBEsol": 1.56, "LDA": 1.62}, {"member": "Al0.67Sc0.33N", "r²SCAN+rVV10": 1.65, "r²SCAN": 1.56, "PBEsol": 2.13, "LDA": 1.9}], "agreement": {"margin": 0.015, "all methods": {"on_each_member's_sign": {"agree": 4, "disagree": 0}, "on_each_pair's_order": {"agree": 6, "disagree": 0}}, "r²SCAN against r²SCAN+rVV10": {"on_each_member's_sign": {"agree": 4, "disagree": 0}, "on_each_pair's_order": {"agree": 6, "disagree": 0}, "mean_difference": -0.065, "mean_absolute_difference_as_percent_of_the_mean_size": 5.6, "mean_absolute_difference_in_changes_between_members_as_percent_of_their_mean_size": 5.6}, "PBEsol against r²SCAN+rVV10": {"on_each_member's_sign": {"agree": 4, "disagree": 0}, "on_each_pair's_order": {"agree": 6, "disagree": 0}, "mean_difference": 0.19, "mean_absolute_difference_as_percent_of_the_mean_size": 16.5, "mean_absolute_difference_in_changes_between_members_as_percent_of_their_mean_size": 39.0}, "LDA against r²SCAN+rVV10": {"on_each_member's_sign": {"agree": 4, "disagree": 0}, "on_each_pair's_order": {"agree": 6, "disagree": 0}, "mean_difference": 0.185, "mean_absolute_difference_as_percent_of_the_mean_size": 16.1, "mean_absolute_difference_in_changes_between_members_as_percent_of_their_mean_size": 12.3}}}, {"quantity": "the wurtzite phase's d33 with its plane clamped, in pm/V", "methods_and_checks": [{"for": ["AlN", "Al0.75Sc0.25N", "Al0.67Sc0.33N"], "about": "DFT, for one domain at 0 K, from structures that the learned potential PET-MAD proposed. Each functional has its own relaxations. Against measurements, the constants d of stress-free cells in r²SCAN+rVV10 had errors of −22 to +28% (9 values) in AlN and its alloys."}, {"for": ["GaN"], "about": "DFT, for one domain at 0 K, from structures that the learned potential PET-MAD proposed. Each functional has its own relaxations. This quantity wasn't checked against measurements in GaN."}], "members": [{"member": "AlN", "r²SCAN+rVV10": 2.61, "r²SCAN": 2.45, "PBEsol": 3.25, "LDA": 3.28}, {"member": "GaN", "r²SCAN+rVV10": 2.05, "r²SCAN": 1.84, "PBEsol": 2.28, "LDA": 2.4}, {"member": "Al0.75Sc0.25N", "r²SCAN+rVV10": 5.75, "r²SCAN": 5.71, "PBEsol": 6.73, "LDA": 6.68}, {"member": "Al0.67Sc0.33N", "r²SCAN+rVV10": 7.46, "r²SCAN": 6.99, "PBEsol": 10.99, "LDA": 9.22}], "agreement": {"margin": 0.05, "all methods": {"on_each_member's_sign": {"agree": 4, "disagree": 0}, "on_each_pair's_order": {"agree": 6, "disagree": 0}}, "r²SCAN against r²SCAN+rVV10": {"on_each_member's_sign": {"agree": 4, "disagree": 0}, "on_each_pair's_order": {"agree": 6, "disagree": 0}, "mean_difference": -0.22, "mean_absolute_difference_as_percent_of_the_mean_size": 4.9, "mean_absolute_difference_in_changes_between_members_as_percent_of_their_mean_size": 6.9}, "PBEsol against r²SCAN+rVV10": {"on_each_member's_sign": {"agree": 4, "disagree": 0}, "on_each_pair's_order": {"agree": 6, "disagree": 0}, "mean_difference": 1.35, "mean_absolute_difference_as_percent_of_the_mean_size": 30.1, "mean_absolute_difference_in_changes_between_members_as_percent_of_their_mean_size": 52.9}, "LDA against r²SCAN+rVV10": {"on_each_member's_sign": {"agree": 4, "disagree": 0}, "on_each_pair's_order": {"agree": 6, "disagree": 0}, "mean_difference": 0.928, "mean_absolute_difference_as_percent_of_the_mean_size": 20.8, "mean_absolute_difference_in_changes_between_members_as_percent_of_their_mean_size": 23.2}}}, {"quantity": "the wurtzite phase's thickness coupling kt², in %", "methods_and_checks": [{"for": ["AlN", "Al0.75Sc0.25N", "Al0.67Sc0.33N"], "about": "DFT, for one domain at 0 K, from structures that the learned potential PET-MAD proposed. Each functional has its own relaxations. Against measurements, the coupling of stress-free cells in r²SCAN+rVV10 had errors of −4 to +94% (7 values) in AlN and its alloys."}, {"for": ["GaN"], "about": "DFT, for one domain at 0 K, from structures that the learned potential PET-MAD proposed. Each functional has its own relaxations. This quantity wasn't checked against measurements in GaN."}], "members": [{"member": "AlN", "r²SCAN+rVV10": 2.0, "r²SCAN": 1.7, "PBEsol": 2.6, "LDA": 2.9}, {"member": "GaN", "r²SCAN+rVV10": 1.0, "r²SCAN": 0.8, "PBEsol": 1.1, "LDA": 1.4}, {"member": "Al0.75Sc0.25N", "r²SCAN+rVV10": 5.7, "r²SCAN": 5.5, "PBEsol": 6.8, "LDA": 7.1}, {"member": "Al0.67Sc0.33N", "r²SCAN+rVV10": 7.9, "r²SCAN": 7.1, "PBEsol": 13.1, "LDA": 10.6}], "agreement": {"margin": 0.15, "all methods": {"on_each_member's_sign": {"agree": 4, "disagree": 0}, "on_each_pair's_order": {"agree": 6, "disagree": 0}}, "r²SCAN against r²SCAN+rVV10": {"on_each_member's_sign": {"agree": 4, "disagree": 0}, "on_each_pair's_order": {"agree": 6, "disagree": 0}, "mean_difference": -0.375, "mean_absolute_difference_as_percent_of_the_mean_size": 9.0, "mean_absolute_difference_in_changes_between_members_as_percent_of_their_mean_size": 7.8}, "PBEsol against r²SCAN+rVV10": {"on_each_member's_sign": {"agree": 4, "disagree": 0}, "on_each_pair's_order": {"agree": 6, "disagree": 0}, "mean_difference": 1.75, "mean_absolute_difference_as_percent_of_the_mean_size": 42.2, "mean_absolute_difference_in_changes_between_members_as_percent_of_their_mean_size": 64.8}, "LDA against r²SCAN+rVV10": {"on_each_member's_sign": {"agree": 4, "disagree": 0}, "on_each_pair's_order": {"agree": 6, "disagree": 0}, "mean_difference": 1.35, "mean_absolute_difference_as_percent_of_the_mean_size": 32.5, "mean_absolute_difference_in_changes_between_members_as_percent_of_their_mean_size": 30.3}}}, {"quantity": "the wurtzite phase's C33, in GPa", "methods_and_checks": [{"for": ["AlN", "Al0.75Sc0.25N", "Al0.67Sc0.33N"], "about": "DFT, for one domain at 0 K, from structures that the learned potential PET-MAD proposed. Each functional has its own relaxations. Against measurements, the stiffness of stress-free cells in r²SCAN+rVV10 had errors of −16 to +14% (19 values) in AlN and its alloys."}, {"for": ["GaN"], "about": "DFT, for one domain at 0 K, from structures that the learned potential PET-MAD proposed. Each functional has its own relaxations. Against measurements, the stiffness of stress-free cells in r²SCAN+rVV10 had errors of −2 to +5% (5 values) in GaN."}], "members": [{"member": "AlN", "r²SCAN+rVV10": 339.0, "r²SCAN": 336.0, "PBEsol": 314.0, "LDA": 331.0}, {"member": "GaN", "r²SCAN+rVV10": 311.0, "r²SCAN": 306.0, "PBEsol": 291.0, "LDA": 311.0}, {"member": "Al0.75Sc0.25N", "r²SCAN+rVV10": 250.0, "r²SCAN": 246.0, "PBEsol": 232.0, "LDA": 243.0}, {"member": "Al0.67Sc0.33N", "r²SCAN+rVV10": 221.0, "r²SCAN": 223.0, "PBEsol": 194.0, "LDA": 207.0}], "agreement": {"margin": 1.5, "all methods": {"on_each_member's_sign": {"agree": 4, "disagree": 0}, "on_each_pair's_order": {"agree": 6, "disagree": 0}}, "r²SCAN against r²SCAN+rVV10": {"on_each_member's_sign": {"agree": 4, "disagree": 0}, "on_each_pair's_order": {"agree": 6, "disagree": 0}, "mean_difference": -2.5, "mean_absolute_difference_as_percent_of_the_mean_size": 1.2, "mean_absolute_difference_in_changes_between_members_as_percent_of_their_mean_size": 5.3}, "PBEsol against r²SCAN+rVV10": {"on_each_member's_sign": {"agree": 4, "disagree": 0}, "on_each_pair's_order": {"agree": 6, "disagree": 0}, "mean_difference": -22.5, "mean_absolute_difference_as_percent_of_the_mean_size": 8.0, "mean_absolute_difference_in_changes_between_members_as_percent_of_their_mean_size": 7.7}, "LDA against r²SCAN+rVV10": {"on_each_member's_sign": {"agree": 4, "disagree": 0}, "on_each_pair's_order": {"agree": 6, "disagree": 0}, "mean_difference": -7.25, "mean_absolute_difference_as_percent_of_the_mean_size": 2.6, "mean_absolute_difference_in_changes_between_members_as_percent_of_their_mean_size": 10.4}}}]}